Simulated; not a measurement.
{"formula": "HfCoCuAl", "space_group": "F-43m", "property": "relaxed structure and formation energy", "method": {"name": "r²SCAN", "program": "dft", "known_error": "On magnetic metals in our tests, it missed measured formation enthalpies by 0.08 eV per atom and volumes by 2% on average. Its competing phases and elements may have used any of our builds. Put on one zero, their energies agreed within 0.13 meV per atom in nine of ten, but about one magnetic run in fifty ended in another state."}, "notes": ["A learned potential took the relaxation's first steps, and DFT finished it. No distortion of lower symmetry was looked for, except any that an order of spins or orbitals brings, so the crystal may be unstable against one.", "The values with spin–orbit coupling rest on a further run, with no atom moved and the spins started along c. All the others leave it out.", "The hull is built from a list of measured and predicted phases of these elements, in the same method. Most of those were relaxed by a learned potential and then loosely by DFT, which in a few left the potential's cell as it was.", "In our tests the cohesive energies of 22 transition metals missed by 0.4 eV per atom on average, and a compound carries its elements' errors in proportion.", "The states at the Fermi level are averaged over about 0.1 eV.", "Our list of phases has no other structure of this formula, so none was compared.", "r²SCAN puts the magnetic metals Cr, Fe and Co too low in energy beside many of their compounds, so one that has been made can seem unstable, most of all where that element is among its competing phases. In our tests, the formation energies of CoSb, Co₂P, Zr₂Co, HfCo₂, FeGe, FeSi and Cr₃Si lay about 0.1 to 0.2 eV per atom above measured ones, but those of Pt's alloys with Cr or Fe (CrPt₃, FePt, FePt₃ and Fe₃Pt) lay about as far below.", "r²SCAN can give a metal moments that are too large, or that the real one lacks, and can choose the wrong order."], "caution": "Some of these results are doubtful; see the notes after them.", "values": {"formation_energy_eV_per_atom": -0.408, "energy_above_hull_meV_per_atom": 57, "cohesive_energy_eV_per_atom": 5.05, "band_gap_eV": 0.0, "states_at_fermi_level_per_eV_per_atom": 0.25, "unenhanced_sommerfeld_coefficient_mJ_per_K2_per_mol_of_atoms": 0.6, "density_g_per_cm3": 9.52, "volume_Å3_per_atom": 14.3, "magnetic_order": "antiferromagnetic", "kind_of_order_is_decided_in_this_method": true, "net_moment_μB_per_formula_unit": 0.0, "formation_energy_with_spin_orbit_eV_per_atom": -0.408, "band_gap_with_spin_orbit_eV": 0.0, "states_at_fermi_level_with_spin_orbit_per_eV_per_atom": 0.25, "dimensions_of_bonding": 3, "is_polar": false, "nearest_neighbours_Å": {"Co–Al": 2.65, "Hf–Co": 2.65, "Hf–Cu": 2.65}, "neighbours": {"Hf": "4 Co at 2.65 Å, 4 Cu at 2.65 Å and 6 Al at 3.06 Å", "Co": "4 Hf at 2.65 Å, 4 Al at 2.65 Å and 6 Cu at 3.06 Å", "Cu": "4 Hf at 2.65 Å, 4 Al at 2.65 Å and 6 Co at 3.06 Å", "Al": "4 Co at 2.65 Å, 4 Cu at 2.65 Å and 6 Hf at 3.06 Å"}, "lowest_mixture_of_other_formulas": [{"formula": "Co2HfAl", "space_group": "Fm-3m", "share_of_atoms": 0.444, "formation_energy_eV_per_atom": -0.554, "structure_is_from": "the Materials Project"}, {"formula": "Hf6Cu16Al7", "space_group": "Fm-3m", "share_of_atoms": 0.403, "formation_energy_eV_per_atom": -0.364, "structure_is_by_analogy": true}, {"formula": "Hf3CoCu2Al3", "space_group": "P-62m", "share_of_atoms": 0.125, "formation_energy_eV_per_atom": -0.483, "structure_is_by_analogy": true}, {"formula": "HfCo", "space_group": "Pm-3m", "share_of_atoms": 0.028, "formation_energy_eV_per_atom": -0.412, "structure_is_from": "the Materials Project"}], "energy_above_that_mixture_meV_per_atom": 57}, "structure": {"cell": {"a": 6.116}, "sites": [["Hf", "4a", 0, 0, 0], ["Co", "4c", 0.25, 0.25, 0.25], ["Cu", "4d", 0.75, 0.75, 0.75], ["Al", "4b", 0.5, 0.5, 0.5]], "relaxed_in": "r²SCAN", "before_relaxation": {"source": "a calculated one from the Open Quantum Materials Database", "space_group": "F-43m", "cell": {"a": 6.105}, "sites": [["Hf", "4a", 0, 0, 0], ["Co", "4c", 0.25, 0.25, 0.25], ["Cu", "4d", 0.75, 0.75, 0.75], ["Al", "4b", 0.5, 0.5, 0.5]]}}, "notes_on_the_results": {"notes": ["The formation energy is relative to hcp Hf, ferromagnetic fcc Co (lower in r²SCAN than its usual form), fcc Cu and fcc Al.", "In its magnetic order, a distortion strains the crystal by up to 0.3% and shifts atoms by up to 0.02 Å, which is averaged out in the structure that is given.", "It has no gap, as the valence and conduction bands overlap, by at least 0.47 eV.", "With spin–orbit coupling it has no gap, as the valence and conduction bands overlap by at least 0.45 eV. Without it there is none, as they overlap by at least 0.47 eV. The two overlaps come from different k-points, so a change in them needn't all be the coupling's."]}, "run_times": {"relaxation_and_ground_state": ["The learned potential PET-OMat, first guess at the structure, which DFT may not use (4 atoms): 6 s on 4 vCPUs (AMD EPYC).", "r²SCAN single point, 7 runs: from 6 s (4 atoms, 9×9×9 k-mesh, light settings) to 30 s (8 atoms, 512 k-points, spin-polarised, light settings) on 4 vCPUs (Intel Xeon), summing to 1.9 min.", "r²SCAN single point, 2 runs (spin-polarised): 17 s (16 atoms, 256 k-points, light settings) and 26 s (8 atoms, 864 k-points) on 16 vCPUs (Intel Xeon).", "r²SCAN relaxation (4 atoms, 9×9×9 k-mesh, spin-polarised, 5 steps): 15 s on 4 vCPUs (Intel Xeon).", "r²SCAN relaxation, 2 runs (spin-polarised): 14 s (4 atoms, 15×15×15 k-mesh, 4 steps) and 15 s (8 atoms, 392 k-points, 5 steps) on 16 vCPUs (Intel Xeon).", "r²SCAN single point with band energies, 3 runs (8 atoms, 864 k-points, spin-polarised): from 14 s (bands at 213 k-points) to 78 s (bands at 664 k-points) on 16 vCPUs, summing to 1.8 min.", "r²SCAN single point with density of states (8 atoms, 196 k-points, 1,568-point k-mesh for the density of states, spin-polarised): 20 s on 16 vCPUs (Intel Xeon).", "r²SCAN+SOC single point with density of states (8 atoms, 196 k-points, 1,568-point k-mesh for the density of states): 65 s on 16 vCPUs (Intel Xeon).", "r²SCAN+SOC single point with band energies (8 atoms, 196 k-points, bands at 10 k-points): 32 s on 16 vCPUs (Intel Xeon).", "Together these used 88 vCPU-minutes."]}}